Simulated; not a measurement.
{"property": "hyperfine couplings of a paramagnetic defect, as ESR and ENDOR would see them", "host": "wurtzite GaN", "formula": "GaN", "defect": "Cd on a site of Ga next to Zn on a site of Ga", "symbol": "Cd_Ga–Zn_Ga", "charge": 0, "spin_S": "1", "method": "Every coupling is calculated by DFT, and not measured, in the plane-wave PAW program VASP 6.6.1 (a patched build), with the tensors as in Szász, Hornos, Marsman and Gali (Phys. Rev. B 88, 075202). Each is under its method's name: the screened hybrid HSE06; DD-PBE0, an unscreened hybrid with a share of 1/ε∞ = 0.184 of exact exchange (with ε∞ from r²SCAN in our DFT code); the meta-GGA r²SCAN; or the GGA PBEsol. With less exact exchange a trapped carrier tends to spread further. The cell has 156 sites, on r²SCAN's lattice from our DFT code, with the Γ point alone, a cutoff of 405 eV and the PAW files Cd_GW, Ga_d_GW, N and Zn_GW. The starting structure and the spin came from an earlier search over sites, shapes and spins, in r²SCAN and HSE06 in our DFT code. HSE06 relaxed it at that spin, aiming at forces under 0.05 eV/Å. Each method was then made self-consistent at that one structure and spin, from HSE06's orbitals. To show the one k-point's error, which is probably smaller in the hybrids, PBEsol was also run on a 2×2×2 Monkhorst–Pack mesh. The contact term includes VASP's perturbative term for the core's polarisation at N, which VASP finds with a GGA's potential in every method. It leaves out the frozen core's polarisation at Cd, Ga and Zn. No zero-field splitting is given, since this method can't give one for spins on heavier atoms or on separate anions. The calculation is scalar-relativistic, with no spin–orbit coupling, and so has no g shift and no orbital term. It has no vibrations either. Nuclear spins, moments and abundances are from EasySpin's table, after Stone (IAEA INDC(NDS)-0658 and 0650). For Zn the quadrupole moment is from Stone's later table (INDC(NDS)-0833).", "lab_check": "For nuclei other than transition-metal guests' own, the method passed its check against 73 measured couplings of 45 centres: HSE06's median error in a coupling's size was 7%, with 65 within 30%. DD-PBE0's was 7%, r²SCAN's 10% and PBEsol's 19%. HSE06's median error in 16 measured quadrupole couplings' sizes was 8%, and 58 of 71 centres had the point group of their source's model. Signs weren't checked, and many of the measured values were read from abstracts or from others' tables. Another 8 measured centres have no finished calculation.", "known_error": "In tests in HSE06 on a few centres, the largest coupling of the atom with the most spin changed by up to 7% in a cell twice as large (5 centres, in SiC, AlN, Si₃N₄ and HfO₂), by up to 3% with a higher cutoff and finer grids (9 centres), and by under 1% when relaxed further (10). In the first two of those tests, weaker couplings changed by up to 11% and 6%. All of those were at the Γ point. For five more centres in smaller cells of InGaZnO₄, In₂O₃ and ZnO, three of them at a mean-value point, the higher cutoff and finer grids changed none by over 4%. In narrower gaps the spin reaches further, and the errors are larger: for Se⁺ in Si, in PBEsol, 512 sites on a mesh changed the nearest Si's coupling by about 20%, and a weaker one by over a factor of two. Each PAW file was tested on a few small radicals or free ions, against all-electron X2C in PySCF in the same functional, with the coupling's operator by our own code. Each isotope below has VASP's error in a for the worst test with s-like spin, and for the worst with pure p or d spin, whose a comes from polarisation alone, where there was such a test. Those errors are percentages of the all-electron HSE06 value, and a positive one lies on the side away from zero. With p or d spin, much of r²SCAN's and PBEsol's difference from HSE06 in a is this error in the core's treatment, so b and the atoms' spins compare the functionals more fairly. The field gradients weren't tested in that way. Quadrupole couplings of B, Zn, Ga, Ge and In may be somewhat off. Searching 61 defects again, with three times the random moves, found a lower state at 7 of their 183 stable charges (4%).", "definitions": "Couplings are for H = S·A·I, with the state's whole spin S, and include the sign of the isotope's magnetic moment. The isotropic part a is the contact term. The axial part b is half of the dipolar principal value of largest size, so an axial tensor has a + 2b along its axis and a − b across it. At g = 2, 28.0 MHz splits a line by 1 mT. Vzz is the electric field gradient's principal value of largest size, and η is |Vxx − Vyy|/|Vzz|. In the methods other than HSE06, b and Vzz are from the principal values whose axes lie nearest to HSE06's. An atom's spin is the net spin, in electrons, of all the space that is nearer to it than to any other atom, so a vacancy's is shared among its neighbours. The parts by angular momentum are those within its PAW sphere, which misses much of a diffuse orbital and can take in some of a neighbour's. Places are in Å from the defect's middle. They and the axes are in the Cartesian frame of the primitive cell below. A small v is a vacancy.", "notes": ["In PBEsol on the mesh a level is partly filled, or a filled one lies above an empty one, so there the state isn't a gapped ground state at this spin."], "structure_in_HSE06": {"in_words": "One Cd lies on a 4-fold site of Ga, with 4 N at 2.12 to 2.23 Å. One Zn lies on a 4-fold site of Ga, with 4 N at 2.00 to 2.02 Å. Those two atoms are 3.21 Å apart.", "atoms_as_element_x_y_z_spin": ["Cd 1.60 0.00 -0.03 0.07", "Zn -1.60 0.00 0.03 0.03", "N -1.55 1.87 -0.66 0.01", "N -1.56 -0.05 2.04 0.01", "N -3.19 -1.02 -0.67 0.14", "N -0.12 -1.13 -0.73 0.58", "N 1.62 2.01 -0.69 0.05", "N 3.35 -1.07 -0.67 0.21", "N 1.63 -0.06 2.20 0.50"]}, "spin_on_all_atoms_by_element": {"HSE06": {"Cd": 0.07, "Ga": -0.05, "N": 1.95, "Zn": 0.03}, "DD-PBE0": {"Cd": 0.07, "Ga": -0.04, "N": 1.94, "Zn": 0.04}, "r²SCAN": {"Cd": 0.06, "Ga": -0.05, "N": 1.95, "Zn": 0.04}, "PBEsol": {"Cd": 0.07, "Ga": 0.02, "N": 1.87, "Zn": 0.05}, "PBEsol on the mesh": {"Cd": 0.07, "Ga": 0.03, "N": 1.85, "Zn": 0.05}}, "isotopes": {"¹¹¹Cd": {"I": "1/2", "γ/2π_MHz/T": -9.069, "natural_abundance_percent": 12.8, "tests_on_radicals": {"with s-like spin": {"all_electron_a_in_HSE06_MHz": -3658, "VASP's_error_percent": {"HSE06": -2, "r²SCAN": -4, "PBEsol": 2}}, "VASP's_error_in_b_in_HSE06_percent": 3}}, "⁶⁷Zn": {"I": "5/2", "γ/2π_MHz/T": 2.669, "Q_barn": 0.122, "natural_abundance_percent": 4.1, "tests_on_radicals": {"with s-like spin": {"all_electron_a_in_HSE06_MHz": 577, "VASP's_error_percent": {"HSE06": -2, "r²SCAN": -1, "PBEsol": 0}}, "VASP's_error_in_b_in_HSE06_percent": 3}}, "⁶⁹Ga": {"I": "3/2", "γ/2π_MHz/T": 10.248, "Q_barn": 0.171, "natural_abundance_percent": 60.108, "tests_on_radicals": {"with s-like spin": {"all_electron_a_in_HSE06_MHz": 1783, "VASP's_error_percent": {"HSE06": -1, "r²SCAN": -3, "PBEsol": 0}}, "with pure p spin": {"all_electron_a_in_HSE06_MHz": -310, "VASP's_error_percent": {"HSE06": 22, "r²SCAN": 31, "PBEsol": 5}}, "VASP's_error_in_b_in_HSE06_percent": -2}}, "¹⁴N": {"I": "1", "γ/2π_MHz/T": 3.078, "Q_barn": 0.02044, "natural_abundance_percent": 99.632, "tests_on_radicals": {"with s-like spin": {"all_electron_a_in_HSE06_MHz": 127, "VASP's_error_percent": {"HSE06": 2, "r²SCAN": 13, "PBEsol": 5}}, "with pure p spin": {"all_electron_a_in_HSE06_MHz": 26.2, "VASP's_error_percent": {"HSE06": 6, "r²SCAN": 67, "PBEsol": 22}}, "VASP's_error_in_b_in_HSE06_percent": 3}}}, "about_the_shells": "No symmetry was imposed on the runs. The approximate point group has those of the crystal's operations that keep the nearby atoms within 0.07 Å (0.2 Å in a flexible network, if its bonds match), and the main spins and their couplings within 15%, in HSE06 or on a mesh if one was run. Spins and tensors are averaged over it, since the supercell and its k-point often have less symmetry than the defect. Where they split like nuclei by more than that, the group found is too low. A shell is the nuclei of one element that lie about as far from the defect's middle and whose principal values match within about 5% of the largest, by symmetry or by chance. Its values are their mean, and its place, neighbours and axis are those of one of them. Only the defect's own atoms, those with the most spin and the most strongly coupled are given, and none that lies nearly as close to the defect's image in the next cell. The values are for one frozen structure, whose spin can be gathered on fewer atoms than ESR finds. A real centre that hops or tunnels between like distortions shows their average, and one on another of the host's sites may differ.", "approximate_point_group": "C1", "shells": [{"nucleus": "¹¹¹Cd", "count": 1, "role": "the defect's own", "place_Å": "1.60 0.00 -0.03", "from_the_nearest_atom_with_the_most_spin_Å": 2.17, "neighbours": "4 N at 2.12 to 2.23 Å", "spin_on_each_atom": {"HSE06": 0.072, "DD-PBE0": 0.071, "r²SCAN": 0.063, "PBEsol": 0.065, "PBEsol on the mesh": 0.073}, "spin_in_its_sphere_in_HSE06": {"s": -0.029, "p": 0.047, "d": 0.072, "f": 0.006}, "isotropic_a_MHz": {"HSE06": 397, "DD-PBE0": 329, "r²SCAN": 235, "PBEsol": 121, "PBEsol on the mesh": 138}, "axial_b_MHz": {"HSE06": 20.1, "DD-PBE0": 18.1, "r²SCAN": 14.6, "PBEsol": 12.4, "PBEsol on the mesh": 9.64}, "principal_values_in_HSE06_MHz": [437, 391, 363], "axis_of_b_in_HSE06": "-0.28 0.94 -0.17"}, {"nucleus": "⁶⁷Zn", "count": 1, "role": "the defect's own", "place_Å": "-1.60 0.00 0.03", "from_the_nearest_atom_with_the_most_spin_Å": 2.02, "neighbours": "4 N at 2.00 to 2.02 Å", "spin_on_each_atom": {"HSE06": 0.03, "DD-PBE0": 0.035, "r²SCAN": 0.043, "PBEsol": 0.05, "PBEsol on the mesh": 0.053}, "spin_in_its_sphere_in_HSE06": {"s": -0.009, "p": 0.007, "d": 0.038}, "isotropic_a_MHz": {"HSE06": -20.0, "DD-PBE0": -18.9, "r²SCAN": -18.4, "PBEsol": -11.1, "PBEsol on the mesh": -11.7}, "axial_b_MHz": {"HSE06": -2.52, "DD-PBE0": -2.58, "r²SCAN": -2.56, "PBEsol": -2.42, "PBEsol on the mesh": -2.41}, "principal_values_in_HSE06_MHz": [-25.0, -19.7, -15.3], "quadrupole_coupling_eQVzz/h_MHz": {"HSE06": 15.9, "DD-PBE0": 15.3, "r²SCAN": 13.8, "PBEsol": 13.1, "PBEsol on the mesh": 13.0}, "η_in_HSE06": 0.55}, {"nucleus": "⁶⁹Ga", "count": 1, "place_Å": "-0.03 -1.00 2.63", "from_the_nearest_atom_with_the_most_spin_Å": 3.36, "neighbours": "4 N at 1.90 to 1.95 Å", "spin_on_each_atom": {"HSE06": -0.006, "DD-PBE0": -0.004, "r²SCAN": -0.004, "PBEsol": 0.001, "PBEsol on the mesh": 0.001}, "spin_in_its_sphere_in_HSE06": {"s": -0.005, "p": -0.007, "d": 0.008}, "isotropic_a_MHz": {"HSE06": -45.9, "DD-PBE0": -41.9, "r²SCAN": -37.9, "PBEsol": -22.8, "PBEsol on the mesh": -22.4}, "axial_b_MHz": {"HSE06": 0.86, "DD-PBE0": 0.87, "r²SCAN": 0.67, "PBEsol": 0.31, "PBEsol on the mesh": 0.43}, "principal_values_in_HSE06_MHz": [-47.0, -46.5, -44.2], "axis_of_b_in_HSE06": "-0.50 -0.29 0.82", "quadrupole_coupling_eQVzz/h_MHz": {"HSE06": 17.3, "DD-PBE0": 15.9, "r²SCAN": 13.4, "PBEsol": 11.7, "PBEsol on the mesh": 11.9}, "η_in_HSE06": 0.86}, {"nucleus": "⁶⁹Ga", "count": 2, "place_Å": "0.01 -0.99 -2.65", "from_the_nearest_atom_with_the_most_spin_Å": 1.93, "neighbours": "4 N at 1.93 to 1.95 Å", "spin_on_each_atom": {"HSE06": -0.004, "DD-PBE0": -0.003, "r²SCAN": -0.003, "PBEsol": 0.002, "PBEsol on the mesh": 0.002}, "spin_in_its_sphere_in_HSE06": {"s": -0.005, "p": -0.009, "d": 0.009}, "isotropic_a_MHz": {"HSE06": -44.5, "DD-PBE0": -42.4, "r²SCAN": -45.7, "PBEsol": -32.6, "PBEsol on the mesh": -32.8}, "axial_b_MHz": {"HSE06": -0.79, "DD-PBE0": -0.82, "r²SCAN": -0.85, "PBEsol": -0.7, "PBEsol on the mesh": -0.88}, "principal_values_in_HSE06_MHz": [-46.1, -44.4, -43.0], "η_in_HSE06": 0.93}, {"nucleus": "⁶⁹Ga", "count": 1, "place_Å": "1.62 1.85 2.62", "from_the_nearest_atom_with_the_most_spin_Å": 4.8, "neighbours": "4 N at 1.93 to 1.95 Å", "spin_on_each_atom": {"HSE06": -0.006, "DD-PBE0": -0.004, "r²SCAN": -0.003, "PBEsol": 0.001, "PBEsol on the mesh": 0.001}, "spin_in_its_sphere_in_HSE06": {"s": -0.005, "p": -0.007, "d": 0.008}, "isotropic_a_MHz": {"HSE06": -43.9, "DD-PBE0": -38.4, "r²SCAN": -33.1, "PBEsol": -19.2, "PBEsol on the mesh": -18.4}, "axial_b_MHz": {"HSE06": 0.88, "DD-PBE0": 0.89, "r²SCAN": 0.72, "PBEsol": 0.65, "PBEsol on the mesh": 0.64}, "principal_values_in_HSE06_MHz": [-44.9, -44.6, -42.1], "axis_of_b_in_HSE06": "0.06 0.61 0.79", "quadrupole_coupling_eQVzz/h_MHz": {"HSE06": 14.4, "DD-PBE0": 13.1, "r²SCAN": 10.9, "PBEsol": 9.58, "PBEsol on the mesh": 9.6}, "η_in_HSE06": 0.21}, {"nucleus": "⁶⁹Ga", "count": 1, "place_Å": "3.27 -1.01 2.63", "from_the_nearest_atom_with_the_most_spin_Å": 4.77, "neighbours": "4 N at 1.94 to 1.95 Å", "spin_on_each_atom": {"HSE06": -0.006, "DD-PBE0": -0.005, "r²SCAN": -0.003, "PBEsol": 0.0, "PBEsol on the mesh": 0.001}, "spin_in_its_sphere_in_HSE06": {"s": -0.004, "p": -0.008, "d": 0.007}, "isotropic_a_MHz": {"HSE06": -39.8, "DD-PBE0": -34.9, "r²SCAN": -29.7, "PBEsol": -17.0, "PBEsol on the mesh": -16.8}, "axial_b_MHz": {"HSE06": 0.55, "DD-PBE0": 0.6, "r²SCAN": 0.5, "PBEsol": 0.45, "PBEsol on the mesh": 0.59}, "principal_values_in_HSE06_MHz": [-40.5, -40.3, -38.7], "axis_of_b_in_HSE06": "0.36 -0.16 0.92", "quadrupole_coupling_eQVzz/h_MHz": {"HSE06": 11.2, "DD-PBE0": 10.1, "r²SCAN": 8.22, "PBEsol": 6.99, "PBEsol on the mesh": 7.24}, "η_in_HSE06": 0.08}, {"nucleus": "¹⁴N", "count": 1, "role": "the one with the most spin in HSE06", "place_Å": "-0.12 -1.13 -0.73", "neighbours": "2 Ga at 1.91 to 1.93 Å, 1 Zn at 2.02 Å and 1 Cd at 2.17 Å", "spin_on_each_atom": {"HSE06": 0.577, "DD-PBE0": 0.536, "r²SCAN": 0.48, "PBEsol": 0.394, "PBEsol on the mesh": 0.41}, "spin_in_its_sphere_in_HSE06": {"s": 0.015, "p": 0.393}, "isotropic_a_MHz": {"HSE06": 10.1, "DD-PBE0": 8.78, "r²SCAN": 16.0, "PBEsol": 6.16, "PBEsol on the mesh": 6.28}, "core's_part_of_a_in_HSE06_MHz": -14.5, "axial_b_MHz": {"HSE06": 12.7, "DD-PBE0": 11.6, "r²SCAN": 9.61, "PBEsol": 6.29, "PBEsol on the mesh": 6.94}, "principal_values_in_HSE06_MHz": [35.6, -4.02, -1.18], "axis_of_b_in_HSE06": "0.99 0.11 0.12", "quadrupole_coupling_eQVzz/h_MHz": {"HSE06": 3.85, "DD-PBE0": 3.39, "r²SCAN": 2.52, "PBEsol": 1.44, "PBEsol on the mesh": 1.68}, "η_in_HSE06": 0.29}, {"nucleus": "¹⁴N", "count": 1, "place_Å": "1.63 -0.06 2.20", "from_the_nearest_atom_with_the_most_spin_Å": 3.57, "neighbours": "3 Ga at 1.94 to 1.95 Å and 1 Cd at 2.23 Å", "spin_on_each_atom": {"HSE06": 0.497, "DD-PBE0": 0.417, "r²SCAN": 0.289, "PBEsol": 0.197, "PBEsol on the mesh": 0.204}, "spin_in_its_sphere_in_HSE06": {"s": 0.013, "p": 0.34}, "isotropic_a_MHz": {"HSE06": 8.81, "DD-PBE0": 6.86, "r²SCAN": 9.0, "PBEsol": 2.65, "PBEsol on the mesh": 2.7}, "core's_part_of_a_in_HSE06_MHz": -12.5, "axial_b_MHz": {"HSE06": 11.8, "DD-PBE0": 9.86, "r²SCAN": 6.53, "PBEsol": 3.8, "PBEsol on the mesh": 3.78}, "principal_values_in_HSE06_MHz": [32.4, -3.44, -2.56], "axis_of_b_in_HSE06": "-0.04 0.04 1.00", "quadrupole_coupling_eQVzz/h_MHz": {"HSE06": 3.28, "DD-PBE0": 2.54, "r²SCAN": 1.2, "PBEsol": 0.47, "PBEsol on the mesh": 0.37}, "η_in_HSE06": 0.03}], "agreement_between_methods": {"about": "Each is against HSE06. The overlap is 1 − Σ|s − s′|/Σ(|s| + |s′|) over all atoms, and is 1 where their spins are the same. The counts and the mean are over the shells above that have a principal value of 5 MHz or more in HSE06, and the mean is of the changes' sizes, in the principal value whose axis lies nearest to that of HSE06's largest.", "DD-PBE0": {"overlap_of_the_atoms'_spins": 0.94, "shells_with_the_same_sign_of_a": "8 of 8", "same_strongest_shell": true, "mean_change_in_the_largest_principal_value_percent": 11}, "r²SCAN": {"overlap_of_the_atoms'_spins": 0.82, "shells_with_the_same_sign_of_a": "8 of 8", "same_strongest_shell": true, "mean_change_in_the_largest_principal_value_percent": 19}, "PBEsol": {"overlap_of_the_atoms'_spins": 0.71, "shells_with_the_same_sign_of_a": "8 of 8", "same_strongest_shell": true, "mean_change_in_the_largest_principal_value_percent": 51}}, "host_crystal": {"space_group": "P6_3mc", "primitive_cell_Å": ["3.1839 0.0000 0.0000", "-1.5920 2.7574 0.0000", "0.0000 0.0000 5.1846"], "supercell_matrix": [[3, -1, 1], [-2, -3, 2], [1, -2, -2]], "nearest_image_Å": 12.6}, "run_times": ["a rough start in PBEsol or PBEsol+U, an HSE06 relaxation, and the couplings in HSE06 and then in the three other methods, and in PBEsol on a mesh, in VASP (156 atoms): 7,693 s on 32 vCPUs (Intel Xeon)."]}